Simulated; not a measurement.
{"material": "amorphous SiO₂/largely crystalline HfO₂ with an oxide layer of 75% Ta and 25% Zr", "family": "dipole layers between amorphous silica and largely crystalline hafnia", "design": {"dopant": "Zr", "codopant": "Ta", "share": 75}, "added_cations_1e14_per_cm2": {"Ta": 5.44, "Zr": 1.81}, "method": "Learned potentials made this structure. NEP89 quenched the two films, and PET-MAD relaxed them, and then, with every mass set to 25 u, melted the middle of the stack at 5000 K, held it at 3200 K for 4.5 ps, cooled it to 1400 K in 9 ps and then to 100 K, and relaxed it. r²SCAN at 500 eV (PAW, Γ point, dipole correction) then relaxed it for up to 12 steps, towards 0.12 eV/Å. Atoms tagged 0 stayed where the potentials put them, and those tagged 2 moved as one body. The undoped stacks' and crystalline oxides' values were calculated beforehand in the DFT code, with the same PAW files. A threshold shift is the vacuum step of a blank, which is the same stack with a layer of HfO₂, less this stack's.", "check_against_measurements": "This method missed its check: for six elements, differences between mean shifts were 0.32 V off, where 0.25 was allowed and predicting no change gives 0.44. That supports a large change's direction, and not its size. The other quantities are unchecked. No measured shift was compared for Zr.", "limits": "There is no silicon channel, gate metal or fixed charge, and the layer was put at the interface by hand. The potentials have no explicit long-range electrostatics. PET-MAD's energies favour large dipoles more than r²SCAN's do, so it probably exaggerates differences between layers. The slab's free faces can set its gap. The melt's height is fixed by an assumed volume for each oxide, which the added thickness mostly repeats.", "note": "This is one small glass. Its step scatters from glass to glass by 0.6 to 1.2 V, depending on the layer, so only the mean of many is a prediction. A state's shares are as the DFT code divides it among the atoms, and another division would give other shares.", "zero_of_the_shifts": "The blank only adds HfO₂ to HfO₂, which should shift nothing, yet its vacuum step lies 0.26 ± 0.05 V from that of the stack with no layer, for an unknown cause. So the zero of these shifts is unsure by about that much, and those from the blank were mostly more negative than the measured ones. This layer's mean shift is negative from the blank and positive from the stack with no layer, so the calculation doesn't show which way it moves a threshold.", "threshold_shift_of_all_cells_V": {"mean": -0.092, "standard_error": 0.071, "cells": 126, "mean_from_the_stack_with_no_layer": 0.18}, "r2SCAN": {"vacuum_step_hafnia_less_silica_eV": -1.228, "slab_gap_eV": 3.783, "highest_filled_state_shares": {"O": 0.96, "Si": 0.0, "Hf": 0.04, "Ta": 0.0, "Zr": 0.0}, "lowest_empty_state_shares": {"O": 0.35, "Si": 0.01, "Hf": 0.05, "Ta": 0.46, "Zr": 0.13}, "threshold_shift_V": 0.344, "largest_force_left_eV_per_angstrom": 0.247, "dopants": {"Ta": {"effective_coordination_number": 4.79, "oxygen_bond_angstrom": 1.919, "share_of_its_oxygens_on_Si": 0.19, "share_of_its_oxygens_on_Hf": 0.59}, "Zr": {"effective_coordination_number": 4.84, "oxygen_bond_angstrom": 2.066, "share_of_its_oxygens_on_Si": 0.0, "share_of_its_oxygens_on_Hf": 0.75}}, "Si_O_Si_bridges": 42, "oxygens_on_one_Si": 12, "O_O_bonds": 0}, "structure_from_the_learned_potentials": {"cell_angstrom": [10.5, 10.5, 30.0], "elements": "O Si O O O O Si O O O Si O O Si O O Si Si Si O O Si O O O Si Si O Si O O O Si O O Si Si O O Si O Si O Si O O O O Si Si O O Si O O Si O O Si O O O O O O O Si O O O Si O O O Hf O O O O O Hf O O Hf O O Hf O O O Hf O O O Hf O O O Hf O Hf O O O O O O O O O O O Hf O O Hf Hf Hf O O Hf O O Hf Hf Hf Hf Hf Hf Hf O O O Hf Hf Hf O O O O O O Hf O O Ta Zr Ta O O O Ta O Zr O O O O Ta O O O O O O O O Ta O O Ta", "tags": "010010001011001101110100101100110100100110001000000100100001011101101111112212221112112212212112212111222112122222112122222121222111111121111212111111111111111111111111111", "positions_angstrom": [[7.891, 5.193, 6.521], [9.214, 2.064, 10.8], [6.822, 0.282, 8.251], [1.609, 0.13, 8.201], [2.333, 1.336, 10.179], [0.536, 1.276, 6.08], [8.693, 3.921, 7.185], [8.406, 7.182, 8.222], [1.642, 7.703, 17.479], [0.491, 7.145, 8.115], [8.726, 4.804, 10.244], [7.839, 1.799, 10.026], [2.058, 3.404, 5.571], [9.74, 7.282, 9.161], [9.6, 6.15, 10.31], [6.987, 8.904, 10.19], [4.563, 2.6, 8.46], [1.361, 8.25, 10.833], [3.683, 3.929, 11.061], [7.194, 5.117, 10.544], [5.439, 8.671, 7.954], [8.916, 5.556, 16.054], [3.94, 5.146, 5.432], [1.858, 6.798, 5.842], [2.884, 4.952, 10.075], [4.308, 0.776, 6.131], [5.846, 5.833, 11.034], [10.418, 8.523, 10.025], [6.03, 9.64, 9.105], [7.02, 7.79, 6.048], [6.009, 9.506, 12.527], [3.935, 0.724, 12.228], [7.302, 1.797, 8.517], [8.426, 8.351, 12.408], [4.41, 7.724, 5.686], [0.564, 7.515, 6.518], [6.976, 8.448, 11.763], [9.622, 7.086, 5.89], [4.414, 2.258, 5.382], [3.338, 0.196, 10.782], [9.167, 1.18, 12.118], [1.221, 1.483, 9.004], [6.127, 2.892, 8.557], [3.434, 6.524, 6.168], [4.943, 4.709, 11.745], [3.928, 3.719, 7.505], [5.436, 10.142, 5.774], [4.317, 1.161, 7.723], [8.194, 6.815, 6.642], [3.628, 3.622, 5.916], [8.135, 2.38, 7.233], [2.264, 9.551, 11.171], [0.884, 2.815, 6.5], [3.536, 6.479, 7.778], [10.298, 1.604, 9.693], [1.424, 10.497, 6.58], [8.848, 4.271, 8.746], [2.868, 0.084, 5.843], [5.616, 8.594, 6.337], [9.339, 3.642, 11.189], [0.703, 9.109, 6.261], [6.242, 7.03, 12.025], [0.93, 7.49, 12.187], [4.681, 10.205, 9.943], [10.112, 3.799, 6.412], [4.213, 2.793, 10.029], [3.422, 6.33, 9.377], [1.507, 2.741, 8.017], [4.977, 6.491, 9.84], [5.607, 6.821, 18.507], [10.177, 0.927, 13.361], [2.419, 7.442, 9.919], [0.945, 1.916, 13.13], [9.324, 8.439, 18.231], [10.048, 0.677, 23.088], [8.3, 10.061, 22.801], [9.994, 3.5, 20.8], [6.548, 9.739, 24.613], [8.299, 7.337, 22.609], [8.296, 2.087, 22.602], [10.288, 7.758, 16.588], [9.659, 6.352, 14.854], [2.883, 5.483, 18.173], [4.797, 8.591, 24.19], [5.788, 1.471, 17.393], [0.17, 3.147, 18.326], [1.297, 8.593, 24.194], [1.296, 4.814, 22.804], [2.967, 9.875, 16.958], [4.797, 10.062, 22.799], [8.297, 3.338, 24.188], [6.595, 8.71, 19.916], [8.298, 4.812, 22.802], [2.898, 3.388, 12.356], [10.142, 10.16, 18.98], [3.048, 2.046, 24.558], [3.052, 7.297, 24.566], [9.1, 8.883, 15.34], [6.547, 5.926, 23.093], [4.345, 0.255, 18.871], [10.055, 8.086, 13.472], [0.492, 5.95, 20.087], [4.795, 4.814, 22.802], [6.544, 7.298, 24.561], [6.546, 2.046, 24.556], [3.504, 5.922, 20.772], [6.342, 0.329, 14.804], [4.794, 7.338, 22.606], [2.883, 4.325, 14.953], [4.795, 2.087, 22.602], [10.044, 2.045, 24.561], [1.297, 10.062, 22.801], [3.047, 0.677, 23.087], [1.294, 7.34, 22.612], [10.128, 0.262, 17.085], [8.414, 2.058, 20.536], [8.299, 8.59, 24.192], [4.631, 4.097, 20.693], [3.046, 9.739, 24.614], [1.294, 2.09, 22.604], [4.796, 3.338, 24.188], [10.049, 9.737, 24.617], [10.045, 7.295, 24.57], [8.011, 10.495, 15.885], [10.047, 5.928, 23.096], [9.682, 4.803, 19.166], [1.296, 3.34, 24.19], [6.549, 0.675, 23.086], [3.046, 5.928, 23.094], [10.08, 2.24, 16.602], [1.122, 8.903, 19.718], [8.331, 0.569, 19.134], [2.782, 0.645, 21.024], [6.779, 3.236, 17.521], [5.206, 7.284, 20.476], [6.366, 0.042, 19.093], [6.546, 4.486, 24.616], [6.165, 5.64, 21.003], [5.536, 4.418, 16.459], [2.834, 3.355, 20.479], [1.45, 0.865, 18.847], [10.046, 4.486, 24.618], [2.073, 6.823, 19.405], [3.045, 4.486, 24.618], [3.795, 1.442, 14.777], [3.715, 4.802, 16.616], [1.182, 2.393, 20.377], [4.89, 10.419, 13.682], [0.178, 9.923, 13.304], [3.889, 9.091, 14.485], [8.043, 3.457, 19.118], [7.314, 7.496, 18.212], [8.08, 1.756, 16.851], [3.883, 1.245, 16.954], [8.543, 4.015, 16.187], [6.984, 9.394, 17.39], [3.788, 6.723, 16.012], [8.22, 6.227, 19.207], [2.803, 8.282, 15.917], [7.747, 6.612, 16.546], [3.55, 8.324, 19.848], [10.117, 0.853, 20.841], [5.487, 3.536, 19.101], [9.348, 1.247, 14.726], [1.179, 8.095, 15.03], [1.271, 2.379, 15.583], [3.275, 3.016, 17.29], [2.698, 10.064, 19.578], [6.598, 1.084, 20.862], [10.08, 5.79, 17.242], [2.425, 2.664, 14.084]]}, "structure_after_r2SCAN": {"cell_angstrom": [10.5, 10.5, 30.0], "elements": "O Si O O O O Si O O O Si O O Si O O Si Si Si O O Si O O O Si Si O Si O O O Si O O Si Si O O Si O Si O Si O O O O Si Si O O Si O O Si O O Si O O O O O O O Si O O O Si O O O Hf O O O O O Hf O O Hf O O Hf O O O Hf O O O Hf O O O Hf O Hf O O O O O O O O O O O Hf O O Hf Hf Hf O O Hf O O Hf Hf Hf Hf Hf Hf Hf O O O Hf Hf Hf O O O O O O Hf O O Ta Zr Ta O O O Ta O Zr O O O O Ta O O O O O O O O Ta O O Ta", "tags": "010010001011001101110100101100110100100110001000000100100001011101101111112212221112112212212112212111222112122222112122222121222111111121111212111111111111111111111111111", "positions_angstrom": [[7.891, 5.193, 6.521], [9.224, 2.094, 10.784], [6.822, 0.282, 8.251], [1.609, 0.13, 8.201], [2.324, 1.334, 10.186], [0.536, 1.276, 6.08], [8.693, 3.921, 7.185], [8.406, 7.182, 8.222], [1.681, 7.844, 17.502], [0.491, 7.145, 8.115], [8.715, 4.823, 10.236], [7.84, 1.804, 10.03], [2.058, 3.404, 5.571], [9.74, 7.282, 9.161], [9.603, 6.158, 10.31], [6.96, 8.91, 10.221], [4.563, 2.6, 8.46], [1.362, 8.268, 10.837], [3.648, 3.965, 11.029], [7.188, 5.146, 10.549], [5.439, 8.671, 7.954], [8.979, 5.716, 16.077], [3.94, 5.146, 5.432], [1.858, 6.798, 5.842], [2.861, 4.979, 10.036], [4.308, 0.776, 6.131], [5.83, 5.845, 11.038], [10.416, 8.534, 10.023], [6.03, 9.64, 9.105], [7.02, 7.79, 6.048], [6.042, 9.532, 12.612], [3.986, 0.785, 12.194], [7.302, 1.797, 8.517], [8.411, 8.307, 12.411], [4.41, 7.724, 5.686], [0.564, 7.515, 6.518], [6.95, 8.453, 11.799], [9.622, 7.086, 5.89], [4.414, 2.258, 5.382], [3.345, 0.206, 10.786], [9.248, 1.263, 12.128], [1.221, 1.483, 9.004], [6.127, 2.892, 8.557], [3.434, 6.524, 6.168], [4.926, 4.704, 11.721], [3.928, 3.719, 7.505], [5.436, 10.142, 5.774], [4.317, 1.161, 7.723], [8.194, 6.815, 6.642], [3.628, 3.622, 5.916], [8.135, 2.38, 7.233], [2.284, 9.556, 11.2], [0.884, 2.815, 6.5], [3.536, 6.479, 7.778], [10.289, 1.622, 9.667], [1.424, 10.497, 6.58], [8.848, 4.271, 8.746], [2.868, 0.084, 5.843], [5.616, 8.594, 6.337], [9.334, 3.668, 11.18], [0.703, 9.109, 6.261], [6.194, 7.043, 12.043], [0.933, 7.483, 12.18], [4.677, 10.211, 9.934], [10.112, 3.799, 6.412], [4.186, 2.808, 10.022], [3.414, 6.359, 9.37], [1.507, 2.741, 8.017], [4.966, 6.504, 9.844], [5.702, 6.998, 18.52], [10.259, 0.926, 13.348], [2.419, 7.476, 9.908], [1.156, 1.723, 13.207], [9.405, 8.644, 18.232], [10.18, 0.87, 23.099], [8.433, 10.254, 22.812], [10.13, 3.667, 20.8], [6.681, 9.932, 24.624], [8.432, 7.53, 22.62], [8.428, 2.281, 22.613], [10.328, 7.925, 16.596], [9.707, 6.457, 14.843], [2.908, 5.588, 18.164], [4.93, 8.785, 24.202], [5.94, 1.648, 17.49], [0.221, 3.289, 18.307], [1.429, 8.786, 24.205], [1.429, 5.008, 22.815], [3.07, 10.002, 17.073], [4.93, 10.255, 22.81], [8.429, 3.532, 24.199], [6.721, 8.866, 19.95], [8.431, 5.006, 22.813], [2.788, 3.505, 12.307], [10.25, 10.353, 18.966], [3.181, 2.239, 24.569], [3.185, 7.491, 24.577], [9.145, 9.026, 15.335], [6.68, 6.119, 23.104], [4.494, 0.42, 18.914], [10.059, 8.086, 13.463], [0.584, 6.126, 20.101], [4.928, 5.007, 22.814], [6.677, 7.491, 24.572], [6.679, 2.24, 24.567], [3.621, 6.082, 20.778], [6.329, 0.527, 14.857], [4.926, 7.532, 22.617], [3.181, 4.475, 14.899], [4.928, 2.281, 22.613], [10.176, 2.238, 24.572], [1.429, 10.256, 22.812], [3.18, 0.87, 23.098], [1.427, 7.534, 22.623], [10.279, 0.464, 17.072], [8.552, 2.243, 20.548], [8.431, 8.784, 24.203], [4.746, 4.244, 20.733], [3.179, 9.932, 24.625], [1.426, 2.283, 22.615], [4.928, 3.532, 24.199], [10.182, 9.931, 24.628], [10.177, 7.489, 24.581], [8.058, 10.654, 15.866], [10.179, 6.122, 23.107], [9.792, 4.965, 19.171], [1.428, 3.534, 24.201], [6.682, 0.869, 23.097], [3.179, 6.122, 23.106], [10.122, 2.446, 16.561], [1.223, 9.078, 19.704], [8.452, 0.791, 19.117], [2.898, 0.782, 21.022], [6.88, 3.429, 17.555], [5.304, 7.446, 20.484], [6.497, 0.204, 19.142], [6.679, 4.68, 24.627], [6.286, 5.818, 21.017], [5.646, 4.616, 16.501], [2.952, 3.518, 20.494], [1.555, 1.045, 18.87], [10.179, 4.679, 24.629], [2.174, 6.971, 19.411], [3.178, 4.68, 24.629], [3.734, 1.57, 14.776], [3.815, 4.91, 16.626], [1.315, 2.536, 20.399], [4.921, 10.55, 13.692], [0.141, 9.899, 13.216], [3.941, 9.266, 14.567], [8.126, 3.645, 19.152], [7.409, 7.68, 18.241], [8.167, 1.928, 16.801], [4.089, 1.328, 16.931], [8.563, 4.193, 16.224], [7.07, 9.575, 17.411], [3.815, 6.856, 16.049], [8.334, 6.409, 19.209], [2.843, 8.409, 15.975], [7.86, 6.825, 16.563], [3.645, 8.473, 19.836], [10.235, 1.021, 20.858], [5.54, 3.761, 19.092], [9.444, 1.3, 14.705], [1.233, 8.252, 15.051], [1.053, 3.096, 15.346], [3.334, 3.054, 17.185], [2.808, 10.225, 19.544], [6.738, 1.268, 20.889], [10.152, 5.938, 17.246], [2.435, 2.857, 14.073]]}, "run_times": ["melt and quench of 2 cells with the learned potential PET-MAD, 64 runs (171 atoms): 2,105 to 7,622 s each on 4 vCPUs (AMD EPYC, Intel Xeon).", "r²SCAN relaxation, 127 runs (171 atoms): 131 to 678 s each on 16 vCPUs (AMD EPYC, Intel Xeon).", "HSE06 single point, 4 runs (171 atoms): 549 to 724 s each on 16 vCPUs (AMD EPYC)."]}